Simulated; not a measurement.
{"material": "amorphous SiO₂/largely crystalline HfO₂ with an oxide layer of 75% Nb and 25% Ge", "family": "dipole layers between amorphous silica and largely crystalline hafnia", "design": {"dopant": "Ge", "codopant": "Nb", "share": 75}, "added_cations_1e14_per_cm2": {"Ge": 1.81, "Nb": 5.44}, "method": "Learned potentials made this structure. NEP89 quenched the two films, and PET-MAD relaxed them, and then, with every mass set to 25 u, melted the middle of the stack at 5000 K, held it at 3200 K for 4.5 ps, cooled it to 1400 K in 9 ps and then to 100 K, and relaxed it. r²SCAN at 500 eV (PAW, Γ point, dipole correction) then relaxed it for up to 12 steps, towards 0.12 eV/Å. Atoms tagged 0 stayed where the potentials put them, and those tagged 2 moved as one body. The undoped stacks' and crystalline oxides' values were calculated beforehand in the DFT code, with the same PAW files. A threshold shift is the vacuum step of a blank, which is the same stack with a layer of HfO₂, less this stack's.", "check_against_measurements": "This method missed its check: for six elements, differences between mean shifts were 0.32 V off, where 0.25 was allowed and predicting no change gives 0.44. That supports a large change's direction, and not its size. The other quantities are unchecked. No measured shift was compared for Ge. No measured shift was compared for Nb.", "limits": "There is no silicon channel, gate metal or fixed charge, and the layer was put at the interface by hand. The potentials have no explicit long-range electrostatics. PET-MAD's energies favour large dipoles more than r²SCAN's do, so it probably exaggerates differences between layers. The slab's free faces can set its gap. The melt's height is fixed by an assumed volume for each oxide, which the added thickness mostly repeats.", "note": "This is one small glass. Its step scatters from glass to glass by 0.6 to 1.2 V, depending on the layer, so only the mean of many is a prediction. A state's shares are as the DFT code divides it among the atoms, and another division would give other shares.", "zero_of_the_shifts": "The blank only adds HfO₂ to HfO₂, which should shift nothing, yet its vacuum step lies 0.26 ± 0.05 V from that of the stack with no layer, for an unknown cause. So the zero of these shifts is unsure by about that much, and those from the blank were mostly more negative than the measured ones. This layer's mean shift is negative from the blank and positive from the stack with no layer, so the calculation doesn't show which way it moves a threshold.", "threshold_shift_of_all_cells_V": {"mean": -0.16, "standard_error": 0.061, "cells": 126, "mean_from_the_stack_with_no_layer": 0.1}, "r2SCAN": {"vacuum_step_hafnia_less_silica_eV": -1.684, "slab_gap_eV": 3.231, "highest_filled_state_shares": {"Si": 0.0, "O": 0.95, "Hf": 0.04, "Ge": 0.0, "Nb": 0.0}, "lowest_empty_state_shares": {"Si": 0.0, "O": 0.3, "Hf": 0.05, "Ge": 0.0, "Nb": 0.65}, "threshold_shift_V": 0.068, "largest_force_left_eV_per_angstrom": 0.435, "dopants": {"Ge": {"effective_coordination_number": 3.99, "oxygen_bond_angstrom": 1.735, "share_of_its_oxygens_on_Si": 0.43, "share_of_its_oxygens_on_Hf": 0.0}, "Nb": {"effective_coordination_number": 5.13, "oxygen_bond_angstrom": 1.957, "share_of_its_oxygens_on_Si": 0.19, "share_of_its_oxygens_on_Hf": 0.59}}, "Si_O_Si_bridges": 43, "oxygens_on_one_Si": 10, "O_O_bonds": 0}, "structure_from_the_learned_potentials": {"cell_angstrom": [10.5, 10.5, 30.0], "elements": "Si O Si O O O O O O Si O O O O Si Si O Si O Si O O O O Si O Si Si O O Si O O Si Si Si O O O Si O Si O O O Si Si Si Si O O O O O O O O O O O Si Si O O Si O O Si O O O O Hf O O O O O O O O O O O Hf Hf Hf O Hf O O O O O Hf Hf O O Hf O Hf O O O Hf O O O O Hf Hf O O Hf O O O O Hf Hf O O Hf Hf O O Hf O O Hf O O O Hf Hf O O O Hf O Hf O Hf O O Ge O O O O Nb O Nb O O Nb O O O O O Nb O Ge O Nb O O Nb O O", "tags": "111010101100101011100001100001100000100110101101111001101110001000011100111121222112111212221112212122221211222122212111211211122111122112212222111111111111111111111111111", "positions_angstrom": [[6.02, 10.012, 13.918], [1.874, 2.118, 10.836], [0.998, 8.234, 13.813], [9.895, 1.526, 6.422], [6.366, 1.061, 14.282], [2.95, 8.216, 5.7], [9.517, 8.746, 18.943], [3.954, 6.67, 9.125], [8.179, 1.397, 12.242], [0.082, 4.671, 12.38], [7.539, 0.433, 5.654], [5.524, 9.154, 5.625], [1.28, 7.692, 12.279], [8.316, 4.594, 8.066], [6.72, 8.965, 11.09], [4.426, 3.384, 8.948], [3.433, 3.06, 13.035], [7.298, 4.353, 9.263], [1.653, 4.486, 11.866], [0.412, 2.685, 6.965], [1.203, 8.597, 7.612], [1.874, 0.763, 8.59], [1.94, 2.366, 6.549], [7.439, 5.776, 10.005], [7.995, 6.169, 11.464], [10.326, 4.081, 6.4], [7.068, 9.426, 6.096], [8.041, 10.284, 8.695], [0.317, 2.795, 8.594], [5.457, 8.48, 10.227], [3.286, 9.362, 15.371], [9.375, 7.399, 7.646], [2.1, 6.208, 7.195], [9.219, 7.242, 6.028], [4.06, 9.236, 6.355], [2.875, 1.327, 7.4], [9.977, 1.253, 10.329], [3.12, 4.274, 8.62], [8.546, 5.795, 5.703], [8.948, 2.278, 11.111], [6.117, 9.765, 12.344], [1.636, 7.568, 6.422], [0.668, 0.167, 17.312], [5.764, 4.244, 8.595], [7.851, 3.116, 10.207], [2.768, 3.28, 11.549], [8.265, 1.59, 6.531], [4.121, 8.238, 9.377], [1.469, 7.684, 10.652], [4.139, 3.297, 10.591], [7.59, 10.018, 10.203], [0.289, 7.352, 5.495], [3.415, 0.221, 6.356], [10.04, 8.976, 13.957], [2.775, 8.611, 10.253], [9.588, 9.929, 8.359], [9.59, 5.83, 11.711], [5.648, 4.453, 14.66], [3.988, 4.928, 16.86], [7.849, 1.303, 8.11], [10.303, 8.498, 8.409], [2.657, 5.803, 8.669], [1.615, 6.24, 9.861], [7.112, 9.356, 7.728], [8.732, 4.411, 6.522], [4.313, 8.902, 7.906], [8.168, 8.371, 5.494], [0.905, 1.67, 9.613], [2.113, 9.321, 14.242], [0.099, 8.259, 9.985], [4.19, 2.051, 8.046], [7.878, 3.098, 6.029], [2.5, 6.233, 16.443], [6.199, 5.817, 18.781], [0.839, 5.887, 20.753], [5.87, 0.594, 18.949], [0.748, 4.247, 24.505], [4.172, 3.243, 20.372], [4.249, 4.247, 24.505], [0.749, 9.496, 24.506], [9.501, 1.838, 22.496], [0.767, 3.263, 20.592], [0.76, 0.68, 20.764], [7.749, 9.495, 24.505], [7.815, 4.3, 18.401], [4.463, 4.726, 18.832], [6.093, 7.153, 20.361], [4.25, 9.495, 24.505], [2.494, 7.248, 20.373], [6.0, 9.813, 22.686], [5.998, 1.84, 22.496], [9.5, 9.812, 22.685], [7.718, 6.022, 20.942], [2.794, 5.31, 14.628], [2.48, 2.144, 20.371], [2.498, 8.345, 24.076], [4.246, 7.055, 24.443], [3.146, 0.098, 16.388], [9.5, 3.096, 24.078], [5.919, 3.344, 18.592], [4.25, 5.68, 22.975], [7.751, 4.246, 24.506], [7.752, 7.054, 24.446], [4.251, 1.806, 24.452], [9.431, 7.229, 20.379], [2.499, 4.565, 22.687], [2.718, 0.751, 18.877], [8.601, 4.976, 16.641], [9.5, 4.56, 22.683], [6.0, 3.095, 24.079], [9.5, 8.345, 24.077], [7.709, 0.703, 20.813], [0.749, 7.054, 24.45], [4.251, 0.433, 22.98], [2.494, 7.091, 22.492], [9.751, 3.218, 18.556], [0.75, 1.805, 24.451], [2.196, 3.133, 18.443], [0.694, 4.697, 18.995], [7.691, 9.898, 19.14], [2.501, 1.843, 22.497], [0.78, 8.352, 20.638], [9.494, 2.174, 20.422], [2.499, 3.097, 24.08], [7.689, 8.462, 20.549], [9.392, 5.706, 19.047], [0.723, 9.832, 19.219], [6.001, 4.563, 22.687], [6.0, 7.088, 22.494], [5.99, 2.117, 20.278], [8.156, 6.217, 14.462], [4.281, 5.954, 20.673], [0.685, 5.394, 16.931], [7.751, 0.43, 22.978], [0.749, 5.682, 22.976], [9.348, 0.796, 18.945], [4.28, 8.512, 20.774], [7.75, 1.804, 24.448], [0.751, 0.433, 22.979], [8.123, 3.392, 14.295], [7.752, 5.68, 22.976], [9.503, 7.088, 22.494], [5.999, 8.346, 24.075], [2.501, 9.817, 22.688], [9.283, 7.699, 16.255], [7.205, 4.849, 14.012], [3.225, 2.552, 15.849], [10.474, 4.868, 13.996], [2.496, 5.968, 18.709], [6.996, 5.205, 12.333], [2.088, 1.585, 17.079], [7.779, 3.234, 20.284], [8.809, 9.246, 15.424], [3.361, 7.983, 16.202], [0.505, 2.402, 16.359], [3.863, 3.875, 14.726], [7.676, 7.757, 11.603], [7.165, 9.056, 14.613], [8.288, 10.203, 17.042], [9.095, 0.895, 15.033], [0.983, 7.091, 14.979], [4.301, 9.787, 19.399], [7.882, 2.536, 17.102], [7.959, 1.723, 13.941], [4.229, 0.664, 20.853], [9.78, 5.862, 15.534], [5.82, 8.68, 18.815], [9.886, 3.291, 11.929], [9.383, 1.56, 17.047], [2.608, 8.8, 18.934], [4.623, 9.583, 14.501]]}, "structure_after_r2SCAN": {"cell_angstrom": [10.5, 10.5, 30.0], "elements": "Si O Si O O O O O O Si O O O O Si Si O Si O Si O O O O Si O Si Si O O Si O O Si Si Si O O O Si O Si O O O Si Si Si Si O O O O O O O O O O O Si Si O O Si O O Si O O O O Hf O O O O O O O O O O O Hf Hf Hf O Hf O O O O O Hf Hf O O Hf O Hf O O O Hf O O O O Hf Hf O O Hf O O O O Hf Hf O O Hf Hf O O Hf O O Hf O O O Hf Hf O O O Hf O Hf O Hf O O Ge O O O O Nb O Nb O O Nb O O O O O Nb O Ge O Nb O O Nb O O", "tags": "111010101100101011100001100001100000100110101101111001101110001000011100111121222112111212221112212122221211222122212111211211122111122112212222111111111111111111111111111", "positions_angstrom": [[6.314, 9.88, 13.902], [1.861, 2.059, 10.826], [1.426, 8.202, 13.802], [9.895, 1.526, 6.422], [6.475, 0.968, 14.229], [2.95, 8.216, 5.7], [9.455, 8.536, 18.63], [3.954, 6.67, 9.125], [8.168, 1.38, 12.143], [0.111, 4.661, 12.263], [7.539, 0.433, 5.654], [5.524, 9.154, 5.625], [1.49, 7.664, 12.255], [8.316, 4.594, 8.066], [6.73, 8.941, 11.068], [4.426, 3.384, 8.948], [3.438, 2.867, 12.975], [7.286, 4.373, 9.246], [1.69, 4.437, 11.808], [0.412, 2.685, 6.965], [1.203, 8.597, 7.612], [1.874, 0.763, 8.59], [1.94, 2.366, 6.549], [7.439, 5.821, 9.934], [8.037, 6.177, 11.383], [10.326, 4.081, 6.4], [7.068, 9.426, 6.096], [8.041, 10.284, 8.695], [0.317, 2.795, 8.594], [5.502, 8.426, 10.181], [3.779, 8.986, 15.501], [9.375, 7.399, 7.646], [2.1, 6.208, 7.195], [9.219, 7.242, 6.028], [4.06, 9.236, 6.355], [2.875, 1.327, 7.4], [9.961, 1.229, 10.282], [3.12, 4.274, 8.62], [8.546, 5.795, 5.703], [8.944, 2.28, 11.036], [6.021, 9.642, 12.339], [1.636, 7.568, 6.422], [0.662, -0.158, 16.852], [5.764, 4.244, 8.595], [7.832, 3.133, 10.178], [2.778, 3.202, 11.522], [8.265, 1.59, 6.531], [4.147, 8.233, 9.36], [1.526, 7.704, 10.623], [4.144, 3.266, 10.577], [7.576, 10.03, 10.204], [0.289, 7.352, 5.495], [3.415, 0.221, 6.356], [10.63, 9.169, 13.963], [2.81, 8.643, 10.214], [9.588, 9.929, 8.359], [9.638, 5.832, 11.592], [5.633, 4.312, 14.459], [3.929, 4.468, 16.607], [7.849, 1.303, 8.11], [10.303, 8.498, 8.409], [2.657, 5.803, 8.669], [1.624, 6.248, 9.856], [7.112, 9.356, 7.728], [8.732, 4.411, 6.522], [4.313, 8.902, 7.906], [8.168, 8.371, 5.494], [0.897, 1.651, 9.594], [2.722, 9.075, 14.249], [0.14, 8.276, 9.987], [4.19, 2.051, 8.046], [7.878, 3.098, 6.029], [2.533, 5.952, 16.212], [6.102, 5.604, 18.462], [0.842, 5.661, 20.457], [5.854, 0.4, 18.599], [0.714, 3.992, 24.181], [4.146, 2.97, 20.131], [4.215, 3.993, 24.182], [0.714, 9.242, 24.182], [9.466, 1.583, 22.172], [0.751, 3.04, 20.312], [0.714, 0.437, 20.504], [7.715, 9.24, 24.181], [7.754, 4.165, 18.19], [4.395, 4.43, 18.625], [6.034, 6.947, 20.019], [4.216, 9.241, 24.182], [2.47, 7.041, 20.056], [5.966, 9.558, 22.362], [5.963, 1.585, 22.172], [9.466, 9.558, 22.361], [7.657, 5.771, 20.596], [2.757, 4.949, 14.446], [2.433, 1.895, 20.103], [2.464, 8.091, 23.752], [4.212, 6.801, 24.119], [3.541, -0.426, 16.702], [9.466, 2.841, 23.754], [5.889, 3.124, 18.35], [4.216, 5.426, 22.652], [7.717, 3.992, 24.182], [7.718, 6.8, 24.122], [4.216, 1.551, 24.129], [9.376, 7.039, 20.078], [2.465, 4.31, 22.363], [2.505, 0.504, 18.631], [8.568, 4.89, 16.472], [9.466, 4.305, 22.359], [5.966, 2.841, 23.755], [9.466, 8.09, 23.753], [7.695, 0.464, 20.47], [0.715, 6.799, 24.126], [4.217, 0.179, 22.656], [2.459, 6.837, 22.168], [9.729, 3.047, 18.293], [0.716, 1.55, 24.128], [2.25, 2.888, 18.176], [0.688, 4.495, 18.733], [7.656, 9.684, 18.801], [2.467, 1.588, 22.174], [0.724, 8.132, 20.337], [9.498, 1.948, 20.144], [2.465, 2.843, 23.756], [7.63, 8.234, 20.222], [9.401, 5.505, 18.799], [0.675, 9.588, 18.914], [5.966, 4.309, 22.364], [5.966, 6.834, 22.17], [5.97, 1.858, 19.972], [8.11, 6.196, 14.388], [4.246, 5.695, 20.406], [0.668, 5.209, 16.718], [7.716, 0.176, 22.654], [0.715, 5.428, 22.652], [9.452, 0.602, 18.657], [4.253, 8.254, 20.298], [7.715, 1.55, 24.124], [0.717, 0.178, 22.655], [8.168, 3.388, 14.192], [7.718, 5.425, 22.652], [9.468, 6.834, 22.17], [5.965, 8.091, 23.752], [2.466, 9.562, 22.365], [9.471, 7.673, 16.012], [7.202, 4.809, 13.899], [3.312, 1.984, 15.59], [10.473, 4.89, 13.868], [2.518, 5.695, 18.434], [7.048, 5.184, 12.228], [2.103, 1.31, 16.843], [7.76, 2.991, 19.998], [9.245, 9.336, 15.266], [3.729, 7.5, 16.125], [0.594, 2.246, 16.228], [3.919, 3.598, 14.689], [7.727, 7.76, 11.562], [7.756, 9.152, 14.191], [8.317, 10.151, 16.783], [9.236, 0.968, 14.848], [1.221, 7.011, 14.894], [4.264, 9.577, 18.892], [7.823, 2.422, 16.863], [8.003, 1.725, 13.83], [4.181, 0.368, 20.461], [9.763, 5.826, 15.408], [5.838, 8.491, 18.432], [9.897, 3.283, 11.845], [9.365, 1.519, 16.849], [2.493, 8.531, 18.606], [5.234, 9.249, 14.86]]}, "run_times": ["melt and quench of 2 cells with the learned potential PET-MAD, 64 runs (171 atoms): 3,231 to 6,951 s each on 4 vCPUs (AMD EPYC).", "r²SCAN relaxation, 127 runs (171 atoms): 97 to 907 s each on 16 vCPUs (AMD EPYC, Intel Xeon).", "HSE06 single point, 4 runs (171 atoms): 388 to 1,281 s each on 16 vCPUs (AMD EPYC, Intel Xeon)."]}